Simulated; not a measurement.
{"formula": "La2ZnSb4", "space_group": "P-4m2", "property": "Mössbauer parameters", "of": {"nucleus": "121Sb"}, "method": {"name": "r²SCAN+rVV10", "program": "dft", "known_error": "In our tests its isomer shifts missed 16 measured ones by 0.5 mm/s on average, and its quadrupole couplings missed 83 measured ones of various elements, three of them Sb's, by 10% in the median."}, "notes": ["The parameters are for atoms at rest. Velocities are for the γ ray of 37.13 keV. The coupling is eQVzz, for the ground level's tabulated quadrupole moment Q of −543 mb (Stone, IAEA, INDC(NDS)-0833, 2021). A site's number counts its element's sites in the structure's order.", "The isomer shift is against InSb, from the density at the nucleus by a straight line that is fitted to the measured shifts of 16 sites. In our tests that line put InSb itself at +0.47 mm/s, and not at zero. How well it ranks similar crystals hasn't been tested.", "Spin–orbit coupling is left out, which can move the gradients at and beside Sb. In our tests it moved some heavy elements' by next to nothing, and Bi's in Bi₂Se₃ by over half."], "structure": {"cell": {"a": 4.412, "c": 10.22}, "sites": [["La", "2g", 0, 0.5, 0.2475], ["Zn", "1a", 0, 0, 0], ["Sb", "1c", 0.5, 0.5, 0.5], ["Sb", "1d", 0, 0, 0.5], ["Sb", "2g", 0, 0.5, 0.854]], "relaxed_in": "r²SCAN+rVV10", "starting_structure": "a calculated one from the Materials Project"}, "values": {"sites": {"Sb1": {"isomer_shift_mm_per_s": -1.09, "quadrupole_coupling_mm_per_s": 18.9, "Vzz_1e21_V_per_m2": -43.1, "asymmetry": 0, "Vzz_axis": "along c"}, "Sb2": {"isomer_shift_mm_per_s": -1.17, "quadrupole_coupling_mm_per_s": 18.1, "Vzz_1e21_V_per_m2": -41.3, "asymmetry": 0, "Vzz_axis": "along c"}, "Sb3": {"isomer_shift_mm_per_s": 0.87, "quadrupole_coupling_mm_per_s": 8.25, "Vzz_1e21_V_per_m2": -18.8, "asymmetry": 0.21, "Vzz_axis": "at right angles to c"}}, "mean_isomer_shift_mm_per_s": -0.13}, "ground_state": {"method": "r²SCAN+rVV10", "program": "dft", "energy_above_hull_meV_per_atom": 0, "magnetic_order": "none"}, "notes_on_the_results": {"notes": ["By Löwdin's projections, Sb1's valence shell holds 1.66 s and 3.39 p electrons, of which the p orbital along the axis of Vzz holds 1.39 electrons, and the two across it 1.00 each on average; Sb2's valence shell holds 1.67 s and 3.37 p electrons, of which the p orbital along the axis of Vzz holds 1.38 electrons, and the two across it 0.99 each on average; Sb3's valence shell holds 1.62 s and 3.97 p electrons, of which the p orbital along the axis of Vzz holds 1.37 electrons, and the two across it 1.30 each on average. These counts move charge from anions to cations, so they compare only between sites with like neighbours, and to about 0.03 electron. In our tests such counts followed large changes of a gradient, but not always those of about 10%. In a few test crystals an s electron was worth about −19 mm/s of shift, and a p electron +1."]}, "run_times": {"this_property": ["r²SCAN+rVV10 single point with electric field gradients, 2 runs (7 atoms): 15 s (968 k-points) and 18 s (1,960 k-points) on 16 vCPUs (AMD EPYC).", "r²SCAN+rVV10 single point (7 atoms, 432 k-points): 34 s on 4 vCPUs (AMD EPYC).", "Together these used 11 vCPU-minutes."]}}